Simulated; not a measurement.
{"formula": "Ba3MgTaNbO9", "space_group": "P3m1", "property": "orbital make-up of the electronic states", "method": {"name": "r²SCAN, with Löwdin's projections of the states", "program": "our DFT code", "known_error": "In our tests on 61 crystals, our DFT code and VASP agreed within 0.05 eV on a centre and 1 point on a share nine times in ten, but another choice of orbitals often changes a share by 10 to 60% of itself, and typically moves a centre by 0.1 eV, or by 0.3 for an early metal's d and 0.7 for a metal's p."}, "notes": ["Our DFT code projects the states on free atoms' orbitals, made orthogonal by Löwdin's method, and our own script averages over energy, so counts and shares are approximate.", "A shell's centre is the mean energy of the middle 80% of its filled states, over all its element's atoms, and its marks are the means around their 10% and 90% points. Its count includes its share of the bonds, so a formally empty shell has one too.", "What a shell has below the lowest energy that is counted, as in the 2s bands of N, O and F, is left out, so its count can be short.", "Energies are from the valence-band top, and states are counted down to −12 eV, or −17 for Ba 5p. A shell may have gaps between its marks, so its centre is a mean and needn't be a level. Weight in a distant band can pull a mark far out, and the centre too.", "The shares of the highest filled and the lowest empty state are means over any states that are degenerate with them. Those within 0.3 eV can differ, since a flatter band nearby can outweigh that state.", "The rest of the states lies in shells that aren't named, such as most elements' outer s, or in no orbital, as between the atoms. Most metals' empty p shells aren't projected on, so their neighbours' counts and shares take in part of that weight.", "The empty d shell of Ba is projected on for the shares, and not for the counts.", "The d shell of Ba is wide enough to take in part of the neighbours' states, so its weight in the filled states can be too high.", "These states are calculated without spin–orbit coupling, which would split Ba 5p and Ta 5d.", "The remaining notes are on the crystal's structure and ground state.", "In a wide-gap oxide of Ti, V, Nb, Ta, Mo or W, the gap in r²SCAN is typically 0 to 15% below the measured edge of absorption, by our tests."], "structure": {"cell": {"a": 5.783, "c": 7.101}, "sites": [["Ba", "1a", 0, 0, 0], ["Ba", "1b", "1/3", "2/3", 0.3362], ["Ba", "1c", "2/3", "1/3", 0.667], ["Mg", "1a", 0, 0, 0.5028], ["Ta", "1b", "1/3", "2/3", 0.8237], ["Nb", "1c", "2/3", "1/3", 0.1797], ["O", "3d", 0.1718, 0.8282, 0.6748], ["O", "3d", 0.4993, 0.5007, 0.9996], ["O", "3d", 0.8282, 0.1718, 0.3249]], "relaxed_in": "r²SCAN", "starting_structure": "a calculated one from the Materials Project"}, "values": {"filled_shells": {"Ba 5p": {"electrons_per_atom": 5.9, "centre_eV": -10.29, "lower_mark_eV": -10.6, "upper_mark_eV": -8.9}, "Ta 5d": {"electrons_per_atom": 2.4, "centre_eV": -3.2, "lower_mark_eV": -5.0, "upper_mark_eV": -2.2}, "Nb 4d": {"electrons_per_atom": 2.6, "centre_eV": -3.3, "lower_mark_eV": -5.0, "upper_mark_eV": -2.3}, "O 2p": {"electrons_per_atom": 5.1, "centre_eV": -1.85, "lower_mark_eV": -3.9, "upper_mark_eV": -0.4}}, "shares_within_0.3_eV_of_the_valence_band_top_percent": {"O 2p": 97, "Ba 5d": 2, "the rest": 1}, "shares_within_0.3_eV_of_the_conduction_band_bottom_percent": {"Nb 4d": 51, "Ta 5d": 20, "O 2p": 17, "Ba 5d": 8, "the rest": 5}, "shares_of_the_highest_filled_state_percent": {"O 2p": 99, "the rest": 1}, "shares_of_the_lowest_empty_state_percent": {"Nb 4d": 47, "Ta 5d": 23, "O 2p": 16, "Ba 5d": 8, "the rest": 6}}, "ground_state": {"method": "r²SCAN", "program": "our DFT code", "energy_above_hull_meV_per_atom": 0, "magnetic_order": "none"}, "notes_on_the_results": {"notes": ["The highest energy at which Ba 5p holds most of the states is −9.96 eV, and the next band begins 5.15 eV above that."]}, "run_times": {"this_property": ["Our DFT code, r²SCAN single point with density of states, 2 runs (15 atoms, 100 k-points, 968-point k-mesh for the density of states): 26 to 27 s each on 16 vCPUs (AMD EPYC).", "Of these, the runs added for the analysis of the shells (methods run: r²SCAN) used 7.2 vCPU-minutes.", "Of these, the runs added for the analysis of the band edges (methods run: r²SCAN) used 6.9 vCPU-minutes.", "A calculation may also rest on runs that weren't added for it."]}}